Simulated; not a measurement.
{"formula": "TaNi4Zn5", "space_group": "P4/mmm", "property": "electric field gradients and quadrupole couplings", "method": {"name": "r²SCAN", "program": "our DFT code", "known_error": "In our tests on 74 crystals, 83 quadrupole couplings of various elements lay typically 10% from the measured ones, and within 25% four times in five, though small ones can be far off."}, "notes": ["The gradients are for atoms at rest. Vzz is the tensor's principal value of largest size. A coupling is the size of eQVzz/h, for the isotope's tabulated quadrupole moment Q (Stone, IAEA, INDC(NDS)-0833, 2021). A site's number counts its element's sites in the structure's order.", "Spin–orbit coupling is left out, which can move the gradients at and beside Ta. In our tests it moved some heavy elements' by next to nothing, and Bi's in Bi₂Se₃ by over half."], "caution": "Some of these results are doubtful; see the notes after them.", "values": {"sites": {"Ta": {"Vzz_1e21_V_per_m2": 19.9, "asymmetry": 0.0, "isotope": "181Ta", "quadrupole_coupling_size_MHz": 1527, "highest_NQR_line_MHz": 327}, "Ni1": {"Vzz_1e21_V_per_m2": 0.71, "asymmetry": 0.0, "isotope": "61Ni", "quadrupole_coupling_size_MHz": 2.77, "highest_NQR_line_MHz": 1.39}, "Ni2": {"Vzz_1e21_V_per_m2": -0.53, "asymmetry": 0.0, "isotope": "61Ni", "quadrupole_coupling_size_MHz": 2.09, "highest_NQR_line_MHz": 1.04}, "Zn1": {"Vzz_1e21_V_per_m2": -0.04}, "Zn2": {"Vzz_1e21_V_per_m2": -2.34, "asymmetry": 0.0, "Vzz_axis": "along c", "isotope": "67Zn", "quadrupole_coupling_size_MHz": 6.91, "highest_NQR_line_MHz": 2.07}, "Zn3": {"Vzz_1e21_V_per_m2": -0.22, "asymmetry": 0.0, "Vzz_axis": "along c", "isotope": "67Zn", "quadrupole_coupling_size_MHz": 0.638, "highest_NQR_line_MHz": 0.191}}}, "structure": {"cell": {"a": 2.829, "c": 15.491}, "sites": [["Ta", "1a", 0, 0, 0], ["Ni", "2g", 0, 0, 0.2201], ["Ni", "2g", 0, 0, 0.4064], ["Zn", "1d", 0.5, 0.5, 0.5], ["Zn", "2h", 0.5, 0.5, 0.126], ["Zn", "2h", 0.5, 0.5, 0.3127]], "relaxed_in": "r²SCAN", "starting_structure": "a calculated one from the Alexandria database"}, "ground_state": {"method": "r²SCAN", "program": "our DFT code", "energy_above_hull_meV_per_atom": 57, "magnetic_order": "none"}, "notes_on_the_results": {"notes": ["At Zn1, a coarser mesh of k-points changes the gradient by 34%.", "The gradient at Ni1 and Ni2 is less sure than the known error says. In our repeats of gradients over 0.3 × 10²¹ V/m² that passed our other checks, our DFT code's and VASP's sizes differed by over a quarter at 17 of 48 sites of Ni and 12 of 44 of Ir, against 4% of all others.", "At Ta, Ni1 and Ni2, a coarser mesh of k-points may change the gradient by up to a quarter, or by 0.04 × 10²¹ V/m² where it is small.", "At Zn1 the asymmetry comes out as 0.00, with Vzz along c, and 67Zn's coupling and highest NQR line as 0.107 and 0.032 MHz. Only Vzz is given as a value, and it shows only that the gradient is near zero, since in a metal so small a one may be mostly the k-mesh's noise."]}, "run_times": {"this_property": ["Our DFT code, r²SCAN single point with electric field gradients (10 atoms, 3,200 k-points): 34 s on 16 vCPUs (Intel Xeon).", "Our DFT code, r²SCAN single point with electric field gradients (10 atoms, 1,452 k-points): 37 s on 4 vCPUs (AMD EPYC).", "Together these used 12 vCPU-minutes."]}}